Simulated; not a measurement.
{"formula": "Ru2Si3", "space_group": "P-4c2", "property": "effective masses", "method": {"name": "r²SCAN without spin–orbit coupling or phonons, as the bare bands' conductivity masses, averaged over each edge's carriers at 300 K", "program": "The DFT code and BoltzTraP2 26.3.1", "known_error": "We have no test on the edges of a gap that may lie between d levels, whose masses depend strongly on the functional."}, "notes": ["A carrier's mass is the harmonic mean over directions.", "The distance to the next band is the least at one k-point, among the states within 0.1 eV of the edge.", "The remaining notes are on the crystal's structure and ground state.", "A real form can lie above another if it is made at high pressure or temperature. DFT can also misrank two forms, as r²SCAN puts rutile above anatase, and hcp Co above bcc.", "In an intermetallic compound, boride, carbide or silicide of a transition metal, the gap in r²SCAN can be too wide as well as too narrow."], "values": {"electron_mass_mₑ": 1.4, "electron_masses_by_direction_mₑ": {"in the ab plane": 1.1, "along c": 3.5}, "electron_density_of_states_mass_mₑ": 1.6, "effective_density_of_conduction_states_at_300_K_per_cm3": 5.1e+19, "conduction_bottom_at": "Γ", "distance_to_the_next_conduction_band_eV": 0.13, "hole_mass_mₑ": 0.42, "hole_masses_by_direction_mₑ": {"in the ab plane": 0.74, "along c": 0.22}, "hole_density_of_states_mass_mₑ": 0.48, "effective_density_of_valence_states_at_300_K_per_cm3": 8.3e+18, "valence_top_at": "Γ", "distance_to_the_next_valence_band_eV": 0.68}, "measured": ["Measured on Ru2Si3 (orthorhombic, Pbcn): electron mass 3.9 m_e (derived from temperature dependence of transport, Hall mobility and Seebeck).", "Measured on Ru2Si3 (orthorhombic, Pbcn): electron mass 3.9 m_e (Hall mobility and Seebeck).", "Measured on Ru2Si3 (orthorhombic, Pbcn): hole mass 7.5 m_e (derived from temperature dependence of transport, Hall mobility and Seebeck).", "Measured on Ru2Si3 (orthorhombic, Pbcn): hole mass 7.5 m_e (Hall mobility and Seebeck)."], "structure": {"cell": {"a": 5.568, "c": 8.861}, "sites": [["Ru", "2a", 0, 0, 0.25], ["Ru", "2d", 0.5, 0.5, 0], ["Ru", "4i", 0, 0.5, 0.1275], ["Si", "4e", 0.3286, 0.3286, 0.25], ["Si", "8j", 0.1443, 0.2963, 0.907]], "relaxed_in": "r²SCAN", "starting_structure": "a calculated one from the Materials Project"}, "ground_state": {"method": "r²SCAN", "program": "dft", "energy_above_hull_meV_per_atom": 27, "magnetic_order": "none"}, "notes_on_the_results": {"notes": ["The remaining notes are on the crystal's structure and ground state.", "The crystal lies 27 meV per atom above another structure of this formula, one from the Materials Project in space group Pbcn."]}, "run_times": {"this_property": ["r²SCAN single point with band energies, 6 runs (20 atoms, 96 k-points): from 9 s (bands at 30 k-points) to 34 s (bands at 320 k-points) on 16 vCPUs (AMD EPYC), summing to 2.3 min.", "BoltzTraP2, band interpolation and Boltzmann transport (20 atoms, 3 bands, 453 irreducible k-points): 11 s on 4 vCPUs (AMD EPYC).", "Together these used 38 vCPU-minutes."]}}